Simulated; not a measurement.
{"formula": "Mg3Mn5O4(BO3)4", "space_group": "P1", "property": "electric field gradients and quadrupole couplings", "method": {"name": "r²SCAN+U (U = 1.7 eV on Mn)", "program": "dft", "known_error": "In our tests on 74 crystals, none a known magnet or with a U, 83 quadrupole couplings lay typically 10% from the measured ones, but small ones can be far off, and in four salts with nearly degenerate d orbitals Fe's Mössbauer splittings were mostly 1.6 to 3 times too large."}, "notes": ["The gradients are for atoms at rest. Vzz is the tensor's principal value of largest size. A coupling is the size of eQVzz/h, for the isotope's tabulated quadrupole moment Q (Stone, IAEA, INDC(NDS)-0833, 2021). A site's number counts its element's sites in the structure's order.", "The gradients are those of the magnetic state, whose order, uneven filling of the orbitals or slight distortion can give a site a gradient or an asymmetry that the structure's symmetry forbids. Where it makes a site's atoms differ, the largest is given. An NQR line leaves out the hyperfine field of that order, which would split it.", "The remaining notes are on the crystal's structure and ground state.", "In our tests on oxides, the gap in r²SCAN with a U missed measured ones by 0.5 eV on average, and was about as often too wide as too narrow.", "r²SCAN+U can choose the wrong magnetic order, or give one to a crystal that really has none."], "caution": "Some of these results are doubtful; see the notes after them.", "values": {"sites": {"Mg1": {"Vzz_1e21_V_per_m2": 1.07, "asymmetry": 0.71, "isotope": "25Mg", "quadrupole_coupling_size_MHz": 5.17, "highest_NQR_line_MHz": 1.43}, "Mg2": {"Vzz_1e21_V_per_m2": 1.14, "asymmetry": 0.61, "isotope": "25Mg", "quadrupole_coupling_size_MHz": 5.5, "highest_NQR_line_MHz": 1.55}, "Mg3": {"Vzz_1e21_V_per_m2": 1.07, "asymmetry": 0.73, "isotope": "25Mg", "quadrupole_coupling_size_MHz": 5.17, "highest_NQR_line_MHz": 1.43}, "Mn1": {"Vzz_1e21_V_per_m2": 2.5, "asymmetry": 0.29, "isotope": "55Mn", "quadrupole_coupling_size_MHz": 19.9, "highest_NQR_line_MHz": 5.89}, "Mn2": {"Vzz_1e21_V_per_m2": 2.05, "asymmetry": 0.32, "isotope": "55Mn", "quadrupole_coupling_size_MHz": 16.3, "highest_NQR_line_MHz": 4.8}, "Mn3": {"Vzz_1e21_V_per_m2": 2.49, "asymmetry": 0.26, "isotope": "55Mn", "quadrupole_coupling_size_MHz": 19.9, "highest_NQR_line_MHz": 5.88}, "Mn4": {"Vzz_1e21_V_per_m2": 2.25, "asymmetry": 0.52, "isotope": "55Mn", "quadrupole_coupling_size_MHz": 17.9, "highest_NQR_line_MHz": 5.13}, "Mn5": {"Vzz_1e21_V_per_m2": -2.4, "asymmetry": 0.86, "isotope": "55Mn", "quadrupole_coupling_size_MHz": 19.2, "highest_NQR_line_MHz": 5.19}, "B1": {"Vzz_1e21_V_per_m2": 2.82, "asymmetry": 0.3, "Vzz_axis": "at 90° to its shortest bond (to O)", "isotope": "11B", "quadrupole_coupling_size_MHz": 2.76, "highest_NQR_line_MHz": 1.4}, "B2": {"Vzz_1e21_V_per_m2": 2.81, "asymmetry": 0.28, "Vzz_axis": "at 90° to its shortest bond (to O)", "isotope": "11B", "quadrupole_coupling_size_MHz": 2.76, "highest_NQR_line_MHz": 1.4}, "B3": {"Vzz_1e21_V_per_m2": 2.75, "asymmetry": 0.22, "Vzz_axis": "at 90° to its shortest bond (to O)", "isotope": "11B", "quadrupole_coupling_size_MHz": 2.7, "highest_NQR_line_MHz": 1.36}, "B4": {"Vzz_1e21_V_per_m2": 2.77, "asymmetry": 0.3, "Vzz_axis": "at 90° to its shortest bond (to O)", "isotope": "11B", "quadrupole_coupling_size_MHz": 2.72, "highest_NQR_line_MHz": 1.38}, "O1": {"Vzz_1e21_V_per_m2": 5.17, "asymmetry": 0.36, "isotope": "17O", "quadrupole_coupling_size_MHz": 3.2, "highest_NQR_line_MHz": 0.936}, "O2": {"Vzz_1e21_V_per_m2": 4.55, "asymmetry": 0.17, "isotope": "17O", "quadrupole_coupling_size_MHz": 2.81, "highest_NQR_line_MHz": 0.84}, "O3": {"Vzz_1e21_V_per_m2": -3.97, "asymmetry": 0.54, "isotope": "17O", "quadrupole_coupling_size_MHz": 2.46, "highest_NQR_line_MHz": 0.702}, "O4": {"Vzz_1e21_V_per_m2": -4.03, "asymmetry": 0.45, "isotope": "17O", "quadrupole_coupling_size_MHz": 2.5, "highest_NQR_line_MHz": 0.722}, "O5": {"Vzz_1e21_V_per_m2": -4.15, "asymmetry": 0.41, "isotope": "17O", "quadrupole_coupling_size_MHz": 2.57, "highest_NQR_line_MHz": 0.748}, "O6": {"Vzz_1e21_V_per_m2": -3.93, "asymmetry": 0.44, "isotope": "17O", "quadrupole_coupling_size_MHz": 2.43, "highest_NQR_line_MHz": 0.705}, "O7": {"Vzz_1e21_V_per_m2": 4.86, "asymmetry": 0.27, "isotope": "17O", "quadrupole_coupling_size_MHz": 3.01, "highest_NQR_line_MHz": 0.89}, "O8": {"Vzz_1e21_V_per_m2": 4.78, "asymmetry": 0.35, "isotope": "17O", "quadrupole_coupling_size_MHz": 2.96, "highest_NQR_line_MHz": 0.867}, "O9": {"Vzz_1e21_V_per_m2": -8.23, "asymmetry": 0.42, "isotope": "17O", "quadrupole_coupling_size_MHz": 5.09, "highest_NQR_line_MHz": 1.48}, "O10": {"Vzz_1e21_V_per_m2": -8.31, "asymmetry": 0.39, "isotope": "17O", "quadrupole_coupling_size_MHz": 5.15, "highest_NQR_line_MHz": 1.5}, "O11": {"Vzz_1e21_V_per_m2": -7.08, "asymmetry": 0.73, "isotope": "17O", "quadrupole_coupling_size_MHz": 4.38, "highest_NQR_line_MHz": 1.21}, "O12": {"Vzz_1e21_V_per_m2": -6.46, "asymmetry": 0.78, "isotope": "17O", "quadrupole_coupling_size_MHz": 4.0, "highest_NQR_line_MHz": 1.1}, "O13": {"Vzz_1e21_V_per_m2": -7.02, "asymmetry": 0.7, "isotope": "17O", "quadrupole_coupling_size_MHz": 4.34, "highest_NQR_line_MHz": 1.21}, "O14": {"Vzz_1e21_V_per_m2": -6.93, "asymmetry": 0.76, "isotope": "17O", "quadrupole_coupling_size_MHz": 4.29, "highest_NQR_line_MHz": 1.18}, "O15": {"Vzz_1e21_V_per_m2": -8.11, "asymmetry": 0.4, "isotope": "17O", "quadrupole_coupling_size_MHz": 5.02, "highest_NQR_line_MHz": 1.46}, "O16": {"Vzz_1e21_V_per_m2": -8.66, "asymmetry": 0.31, "isotope": "17O", "quadrupole_coupling_size_MHz": 5.36, "highest_NQR_line_MHz": 1.58}}}, "structure": {"cell": {"a": 3.191, "b": 9.284, "c": 9.379, "alpha": 90.12, "beta": 85.72, "gamma": 89.83}, "sites": [["Mg", "1a", 0, 0, 0], ["Mg", "1a", 0.003, 0.1344, 0.5006], ["Mg", "1a", 0.5131, 0.5002, 0.2928], ["Mn", "1a", 0.0148, 0.3774, 0.0182], ["Mn", "1a", 0.0182, 0.7555, 0.5119], ["Mn", "1a", 0.5027, 0.8811, 0.2784], ["Mn", "1a", 0.4998, 0.2534, 0.7788], ["Mn", "1a", 0.507, 0.6325, 0.793], ["B", "1a", 0.5308, 0.1844, 0.2352], ["B", "1a", 0.5324, 0.9506, 0.7329], ["B", "1a", 0.9848, 0.6856, 0.0639], ["B", "1a", 0.9871, 0.4473, 0.5554], ["O", "1a", 0.0171, 0.5563, 0.1376], ["O", "1a", 0.0217, 0.5776, 0.6289], ["O", "1a", 0.031, 0.2047, 0.9127], ["O", "1a", 0.0377, 0.9306, 0.4104], ["O", "1a", 0.4776, 0.4275, 0.8853], ["O", "1a", 0.4838, 0.7053, 0.3803], ["O", "1a", 0.4982, 0.0567, 0.1572], ["O", "1a", 0.4986, 0.0784, 0.6565], ["O", "1a", 0.5235, 0.9522, 0.8763], ["O", "1a", 0.5263, 0.1809, 0.378], ["O", "1a", 0.5624, 0.3149, 0.1614], ["O", "1a", 0.5699, 0.8218, 0.6563], ["O", "1a", 0.9577, 0.8165, 0.1366], ["O", "1a", 0.9561, 0.3194, 0.6327], ["O", "1a", 0.9903, 0.4484, 0.4124], ["O", "1a", 0.9847, 0.6861, 0.9209]], "relaxed_in": "r²SCAN+U (U = 1.7 eV on Mn)", "starting_structure": "a calculated one from the Materials Project"}, "ground_state": {"method": "r²SCAN+U", "program": "dft", "energy_above_hull_meV_per_atom": 0, "magnetic_order": "ferrimagnetic", "kind_of_order_is_decided_in_this_method": false}, "notes_on_the_results": {"notes": ["By Löwdin's projections, B1's p orbital along the axis of Vzz holds 0.54 electrons, and the two across it 0.64 each on average; B2's p orbital along the axis of Vzz holds 0.54 electrons, and the two across it 0.64 each on average; B4's p orbital along the axis of Vzz holds 0.54 electrons, and the two across it 0.64 each on average. These counts move charge from anions to cations, so they compare only between sites with like neighbours, and to about 0.03 electron. In our tests an imbalance of under 0.2 electron followed the gradient poorly.", "Where the asymmetry is near 1, Vzz's sign and axis say little.", "The remaining notes are on the crystal's structure and ground state.", "The magnetic order is undecided, since the lowest states are too close to rank with confidence.", "The electrons with a U may settle in several states, and this is the lowest that a search found in this cell."]}, "run_times": {"this_property": ["r²SCAN+U single point with electric field gradients (28 atoms, 144 k-points, spin-polarised): 91 s on 16 vCPUs (AMD EPYC).", "r²SCAN+U single point (28 atoms, 144 k-points, spin-polarised): 2.4 min on 16 vCPUs (AMD EPYC).", "Together these used 63 vCPU-minutes."]}}